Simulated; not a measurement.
{"series": "On surfaces of GaF₃, a metal atom takes 1 Br in exchange for the surface's halide", "what_changes": "the face or the site", "about": "These values are gathered from the members' own records, and the series may have further members that aren't given here. A pair of members is compared in the methods that have both. The methods disagree on it if two put it in opposite orders, each by more than any stated margin, and it's otherwise too close to tell if one is within that margin. Signs are counted likewise. A percentage is null where the mean size is within the margin. Agreement between methods doesn't show that they're right.", "quantities": [{"quantity": "the energy to take up the last ligand from its acid, in eV", "methods_and_checks": ["A model of a step in thermal atomic layer etching. Materials and reagents are varied systematically, so this pair needn't be a known or workable etch. Each value is the energy of its equation's right side less the left, so a large positive one is a very unfavourable step. What isn't in square brackets is a gas. Each gas is the one written molecule, though some would condense or form dimers, as those of Al and Ga do strongly. Plane-wave PAW DFT, with no zero-point terms. Learned potentials proposed the structures, r²SCAN+rVV10 converged them, and any other method is a single point on those. RPBE has no dispersion term, so can put a state that dispersion binds, as it does a large adsorbed molecule, far too high. This sort missed our check against the temperatures at which chlorosilanes and TiCl₄ begin to etch fluoride powders, which tests only an order. Over 17 cases, the energy of an atom's whole removal from one flat face in r²SCAN+rVV10 put 28 of 38 like pairs (74%) in the measured order, where the mark was 75% and chance gives 50%. Those cases rest on seven slabs, and no other ligand or sort of surface was tested. With two or more ligands on the atom, one search alone can miss a far lower form. "], "members": [{"member": "GaF₃(01-12) at its fivefold site", "note": "[surface] + HBr → [Ga with 1 Br] + HF.", "r²SCAN+rVV10": -0.24, "HSE06-D3(BJ)": -0.32, "rev-vdW-DF2": -0.26, "RPBE": 0.02, "ωB97M-V": -0.26}, {"member": "GaF₃(01-12) at its sixfold site", "note": "[surface] + HBr → [Ga with 1 Br] + HF.", "r²SCAN+rVV10": -0.32, "HSE06-D3(BJ)": -0.45, "rev-vdW-DF2": -0.36, "RPBE": -0.21, "ωB97M-V": -0.37}, {"member": "GaF₃(01-12) with one added GaF₃ unit", "note": "[surface] + HBr → [Ga with 1 Br] + HF.", "r²SCAN+rVV10": -0.43, "HSE06-D3(BJ)": -0.57, "rev-vdW-DF2": -0.47, "RPBE": -0.47, "ωB97M-V": -0.49}], "agreement": {"margin": 0.03, "all methods but RPBE": {"on_each_member's_sign": {"agree": 3, "disagree": 0}, "on_each_pair's_order": {"agree": 3, "disagree": 0}}, "all methods": {"on_each_member's_sign": {"agree": 2, "disagree": 0, "too_close_to_tell": 1}, "on_each_pair's_order": {"agree": 3, "disagree": 0}}, "HSE06-D3(BJ) against r²SCAN+rVV10": {"on_each_member's_sign": {"agree": 3, "disagree": 0}, "on_each_pair's_order": {"agree": 3, "disagree": 0}, "mean_difference": -0.117, "mean_absolute_difference_as_percent_of_the_mean_size": 35.4, "mean_absolute_difference_in_changes_between_members_as_percent_of_their_mean_size": 31.6}, "rev-vdW-DF2 against r²SCAN+rVV10": {"on_each_member's_sign": {"agree": 3, "disagree": 0}, "on_each_pair's_order": {"agree": 3, "disagree": 0}, "mean_difference": -0.0333, "mean_absolute_difference_as_percent_of_the_mean_size": 10.1, "mean_absolute_difference_in_changes_between_members_as_percent_of_their_mean_size": 10.5}, "ωB97M-V against r²SCAN+rVV10": {"on_each_member's_sign": {"agree": 3, "disagree": 0}, "on_each_pair's_order": {"agree": 3, "disagree": 0}, "mean_difference": -0.0433, "mean_absolute_difference_as_percent_of_the_mean_size": 13.1, "mean_absolute_difference_in_changes_between_members_as_percent_of_their_mean_size": 21.1}, "RPBE against r²SCAN+rVV10": {"on_each_member's_sign": {"agree": 2, "disagree": 0, "too_close_to_tell": 1}, "on_each_pair's_order": {"agree": 3, "disagree": 0}, "mean_difference": 0.11, "mean_absolute_difference_as_percent_of_the_mean_size": 41.4, "mean_absolute_difference_in_changes_between_members_as_percent_of_their_mean_size": 157.9}}}, {"quantity": "the energy for the atom to leave with its ligands, in eV", "methods_and_checks": ["A model of a step in thermal atomic layer etching. Materials and reagents are varied systematically, so this pair needn't be a known or workable etch. Each value is the energy of its equation's right side less the left, so a large positive one is a very unfavourable step. What isn't in square brackets is a gas. Each gas is the one written molecule, though some would condense or form dimers, as those of Al and Ga do strongly. Plane-wave PAW DFT, with no zero-point terms. Learned potentials proposed the structures, r²SCAN+rVV10 converged them, and any other method is a single point on those. RPBE has no dispersion term, so can put a state that dispersion binds, as it does a large adsorbed molecule, far too high. This sort missed our check against the temperatures at which chlorosilanes and TiCl₄ begin to etch fluoride powders, which tests only an order. Over 17 cases, the energy of an atom's whole removal from one flat face in r²SCAN+rVV10 put 28 of 38 like pairs (74%) in the measured order, where the mark was 75% and chance gives 50%. Those cases rest on seven slabs, and no other ligand or sort of surface was tested. With two or more ligands on the atom, one search alone can miss a far lower form. "], "members": [{"member": "GaF₃(01-12) at its fivefold site", "note": "[Ga with 1 Br] → [vacancy] + GaF₂Br. In r²SCAN+rVV10 the vacancy can heal by 1.1 eV.", "r²SCAN+rVV10": 4.43, "HSE06-D3(BJ)": 3.92, "rev-vdW-DF2": 3.44, "RPBE": 1.71, "ωB97M-V": 4.23}, {"member": "GaF₃(01-12) at its sixfold site", "note": "[Ga with 1 Br] → [vacancy] + GaF₂Br. In r²SCAN+rVV10 the vacancy can heal by 1.0 eV.", "r²SCAN+rVV10": 4.42, "HSE06-D3(BJ)": 3.93, "rev-vdW-DF2": 3.42, "RPBE": 1.72, "ωB97M-V": 4.19}, {"member": "GaF₃(01-12) with one added GaF₃ unit", "note": "[Ga with 1 Br] → [vacancy] + GaF₂Br.", "r²SCAN+rVV10": 2.86, "HSE06-D3(BJ)": 2.42, "rev-vdW-DF2": 2.08, "RPBE": 0.86, "ωB97M-V": 2.71}], "agreement": {"margin": 0.03, "all methods but RPBE": {"on_each_member's_sign": {"agree": 3, "disagree": 0}, "on_each_pair's_order": {"agree": 2, "disagree": 0, "too_close_to_tell": 1}}, "all methods": {"on_each_member's_sign": {"agree": 3, "disagree": 0}, "on_each_pair's_order": {"agree": 2, "disagree": 0, "too_close_to_tell": 1}}, "HSE06-D3(BJ) against r²SCAN+rVV10": {"on_each_member's_sign": {"agree": 3, "disagree": 0}, "on_each_pair's_order": {"agree": 2, "disagree": 0, "too_close_to_tell": 1}, "mean_difference": -0.48, "mean_absolute_difference_as_percent_of_the_mean_size": 12.3, "mean_absolute_difference_in_changes_between_members_as_percent_of_their_mean_size": 4.5}, "rev-vdW-DF2 against r²SCAN+rVV10": {"on_each_member's_sign": {"agree": 3, "disagree": 0}, "on_each_pair's_order": {"agree": 2, "disagree": 0, "too_close_to_tell": 1}, "mean_difference": -0.923, "mean_absolute_difference_as_percent_of_the_mean_size": 23.7, "mean_absolute_difference_in_changes_between_members_as_percent_of_their_mean_size": 14.0}, "ωB97M-V against r²SCAN+rVV10": {"on_each_member's_sign": {"agree": 3, "disagree": 0}, "on_each_pair's_order": {"agree": 2, "disagree": 0, "too_close_to_tell": 1}, "mean_difference": -0.193, "mean_absolute_difference_as_percent_of_the_mean_size": 5.0, "mean_absolute_difference_in_changes_between_members_as_percent_of_their_mean_size": 5.1}, "RPBE against r²SCAN+rVV10": {"on_each_member's_sign": {"agree": 3, "disagree": 0}, "on_each_pair's_order": {"agree": 2, "disagree": 0, "too_close_to_tell": 1}, "mean_difference": -2.47, "mean_absolute_difference_as_percent_of_the_mean_size": 63.4, "mean_absolute_difference_in_changes_between_members_as_percent_of_their_mean_size": 45.9}}}, {"quantity": "the energy of the whole removal from this site, in eV", "methods_and_checks": ["A model of a step in thermal atomic layer etching. Materials and reagents are varied systematically, so this pair needn't be a known or workable etch. Each value is the energy of its equation's right side less the left, so a large positive one is a very unfavourable step. What isn't in square brackets is a gas. Each gas is the one written molecule, though some would condense or form dimers, as those of Al and Ga do strongly. Plane-wave PAW DFT, with no zero-point terms. Learned potentials proposed the structures, r²SCAN+rVV10 converged them, and any other method is a single point on those. RPBE has no dispersion term, so can put a state that dispersion binds, as it does a large adsorbed molecule, far too high. This sort missed our check against the temperatures at which chlorosilanes and TiCl₄ begin to etch fluoride powders, which tests only an order. Over 17 cases, the energy of an atom's whole removal from one flat face in r²SCAN+rVV10 put 28 of 38 like pairs (74%) in the measured order, where the mark was 75% and chance gives 50%. Those cases rest on seven slabs, and no other ligand or sort of surface was tested. With two or more ligands on the atom, one search alone can miss a far lower form. "], "members": [{"member": "GaF₃(01-12) at its fivefold site", "note": "[surface] + HBr → [vacancy] + GaF₂Br + HF. In r²SCAN+rVV10 the vacancy can heal by 1.1 eV.", "r²SCAN+rVV10": 4.19, "HSE06-D3(BJ)": 3.6, "rev-vdW-DF2": 3.18, "RPBE": 1.73, "ωB97M-V": 3.97}, {"member": "GaF₃(01-12) at its sixfold site", "note": "[surface] + HBr → [vacancy] + GaF₂Br + HF. In r²SCAN+rVV10 the vacancy can heal by 1.0 eV.", "r²SCAN+rVV10": 4.1, "HSE06-D3(BJ)": 3.47, "rev-vdW-DF2": 3.07, "RPBE": 1.51, "ωB97M-V": 3.81}, {"member": "GaF₃(01-12) with one added GaF₃ unit", "note": "[surface] + HBr → [vacancy] + GaF₂Br + HF.", "r²SCAN+rVV10": 2.43, "HSE06-D3(BJ)": 1.85, "rev-vdW-DF2": 1.6, "RPBE": 0.39, "ωB97M-V": 2.23}], "agreement": {"margin": 0.03, "all methods but RPBE": {"on_each_member's_sign": {"agree": 3, "disagree": 0}, "on_each_pair's_order": {"agree": 3, "disagree": 0}}, "all methods": {"on_each_member's_sign": {"agree": 3, "disagree": 0}, "on_each_pair's_order": {"agree": 3, "disagree": 0}}, "HSE06-D3(BJ) against r²SCAN+rVV10": {"on_each_member's_sign": {"agree": 3, "disagree": 0}, "on_each_pair's_order": {"agree": 3, "disagree": 0}, "mean_difference": -0.6, "mean_absolute_difference_as_percent_of_the_mean_size": 16.8, "mean_absolute_difference_in_changes_between_members_as_percent_of_their_mean_size": 2.8}, "rev-vdW-DF2 against r²SCAN+rVV10": {"on_each_member's_sign": {"agree": 3, "disagree": 0}, "on_each_pair's_order": {"agree": 3, "disagree": 0}, "mean_difference": -0.957, "mean_absolute_difference_as_percent_of_the_mean_size": 26.8, "mean_absolute_difference_in_changes_between_members_as_percent_of_their_mean_size": 11.4}, "ωB97M-V against r²SCAN+rVV10": {"on_each_member's_sign": {"agree": 3, "disagree": 0}, "on_each_pair's_order": {"agree": 3, "disagree": 0}, "mean_difference": -0.237, "mean_absolute_difference_as_percent_of_the_mean_size": 6.6, "mean_absolute_difference_in_changes_between_members_as_percent_of_their_mean_size": 5.1}, "RPBE against r²SCAN+rVV10": {"on_each_member's_sign": {"agree": 3, "disagree": 0}, "on_each_pair's_order": {"agree": 3, "disagree": 0}, "mean_difference": -2.36, "mean_absolute_difference_as_percent_of_the_mean_size": 66.1, "mean_absolute_difference_in_changes_between_members_as_percent_of_their_mean_size": 31.2}}}, {"quantity": "the energy to take up the last ligand from another reagent, in eV", "methods_and_checks": ["A model of a step in thermal atomic layer etching. Materials and reagents are varied systematically, so this pair needn't be a known or workable etch. Each value is the energy of its equation's right side less the left, so a large positive one is a very unfavourable step. What isn't in square brackets is a gas. Each gas is the one written molecule, though some would condense or form dimers, as those of Al and Ga do strongly. Plane-wave PAW DFT, with no zero-point terms. Learned potentials proposed the structures, r²SCAN+rVV10 converged them, and any other method is a single point on those. RPBE has no dispersion term, so can put a state that dispersion binds, as it does a large adsorbed molecule, far too high. This sort missed our check against the temperatures at which chlorosilanes and TiCl₄ begin to etch fluoride powders, which tests only an order. Over 17 cases, the energy of an atom's whole removal from one flat face in r²SCAN+rVV10 put 28 of 38 like pairs (74%) in the measured order, where the mark was 75% and chance gives 50%. Those cases rest on seven slabs, and no other ligand or sort of surface was tested. With two or more ligands on the atom, one search alone can miss a far lower form. "], "members": [{"member": "GaF₃(01-12) at its fivefold site", "note": "[surface] + SiBr₄ → [Ga with 1 Br] + SiFBr₃.", "r²SCAN+rVV10": -0.79, "HSE06-D3(BJ)": -0.72, "rev-vdW-DF2": -0.74, "RPBE": -0.44, "ωB97M-V": -0.79}, {"member": "GaF₃(01-12) at its sixfold site", "note": "[surface] + SiBr₄ → [Ga with 1 Br] + SiFBr₃.", "r²SCAN+rVV10": -0.87, "HSE06-D3(BJ)": -0.86, "rev-vdW-DF2": -0.84, "RPBE": -0.67, "ωB97M-V": -0.91}, {"member": "GaF₃(01-12) with one added GaF₃ unit", "note": "[surface] + SiBr₄ → [Ga with 1 Br] + SiFBr₃.", "r²SCAN+rVV10": -0.98, "HSE06-D3(BJ)": -0.97, "rev-vdW-DF2": -0.96, "RPBE": -0.93, "ωB97M-V": -1.02}], "agreement": {"margin": 0.03, "all methods but RPBE": {"on_each_member's_sign": {"agree": 3, "disagree": 0}, "on_each_pair's_order": {"agree": 3, "disagree": 0}}, "all methods": {"on_each_member's_sign": {"agree": 3, "disagree": 0}, "on_each_pair's_order": {"agree": 3, "disagree": 0}}, "HSE06-D3(BJ) against r²SCAN+rVV10": {"on_each_member's_sign": {"agree": 3, "disagree": 0}, "on_each_pair's_order": {"agree": 3, "disagree": 0}, "mean_difference": 0.03, "mean_absolute_difference_as_percent_of_the_mean_size": 3.4, "mean_absolute_difference_in_changes_between_members_as_percent_of_their_mean_size": 31.6}, "rev-vdW-DF2 against r²SCAN+rVV10": {"on_each_member's_sign": {"agree": 3, "disagree": 0}, "on_each_pair's_order": {"agree": 3, "disagree": 0}, "mean_difference": 0.0333, "mean_absolute_difference_as_percent_of_the_mean_size": 3.8, "mean_absolute_difference_in_changes_between_members_as_percent_of_their_mean_size": 15.8}, "ωB97M-V against r²SCAN+rVV10": {"on_each_member's_sign": {"agree": 3, "disagree": 0}, "on_each_pair's_order": {"agree": 3, "disagree": 0}, "mean_difference": -0.0267, "mean_absolute_difference_as_percent_of_the_mean_size": 3.0, "mean_absolute_difference_in_changes_between_members_as_percent_of_their_mean_size": 21.1}, "RPBE against r²SCAN+rVV10": {"on_each_member's_sign": {"agree": 3, "disagree": 0}, "on_each_pair's_order": {"agree": 3, "disagree": 0}, "mean_difference": 0.2, "mean_absolute_difference_as_percent_of_the_mean_size": 22.7, "mean_absolute_difference_in_changes_between_members_as_percent_of_their_mean_size": 157.9}}}, {"quantity": "the energy of the whole removal from this site by that reagent, in eV", "methods_and_checks": ["A model of a step in thermal atomic layer etching. Materials and reagents are varied systematically, so this pair needn't be a known or workable etch. Each value is the energy of its equation's right side less the left, so a large positive one is a very unfavourable step. What isn't in square brackets is a gas. Each gas is the one written molecule, though some would condense or form dimers, as those of Al and Ga do strongly. Plane-wave PAW DFT, with no zero-point terms. Learned potentials proposed the structures, r²SCAN+rVV10 converged them, and any other method is a single point on those. RPBE has no dispersion term, so can put a state that dispersion binds, as it does a large adsorbed molecule, far too high. This sort missed our check against the temperatures at which chlorosilanes and TiCl₄ begin to etch fluoride powders, which tests only an order. Over 17 cases, the energy of an atom's whole removal from one flat face in r²SCAN+rVV10 put 28 of 38 like pairs (74%) in the measured order, where the mark was 75% and chance gives 50%. Those cases rest on seven slabs, and no other ligand or sort of surface was tested. With two or more ligands on the atom, one search alone can miss a far lower form. "], "members": [{"member": "GaF₃(01-12) at its fivefold site", "note": "[surface] + SiBr₄ → [vacancy] + GaF₂Br + SiFBr₃. In r²SCAN+rVV10 the vacancy can heal by 1.1 eV.", "r²SCAN+rVV10": 3.64, "HSE06-D3(BJ)": 3.19, "rev-vdW-DF2": 2.7, "RPBE": 1.27, "ωB97M-V": 3.44}, {"member": "GaF₃(01-12) at its sixfold site", "note": "[surface] + SiBr₄ → [vacancy] + GaF₂Br + SiFBr₃. In r²SCAN+rVV10 the vacancy can heal by 1.0 eV.", "r²SCAN+rVV10": 3.55, "HSE06-D3(BJ)": 3.07, "rev-vdW-DF2": 2.59, "RPBE": 1.05, "ωB97M-V": 3.28}, {"member": "GaF₃(01-12) with one added GaF₃ unit", "note": "[surface] + SiBr₄ → [vacancy] + GaF₂Br + SiFBr₃.", "r²SCAN+rVV10": 1.88, "HSE06-D3(BJ)": 1.45, "rev-vdW-DF2": 1.12, "RPBE": -0.07, "ωB97M-V": 1.69}], "agreement": {"margin": 0.03, "all methods but RPBE": {"on_each_member's_sign": {"agree": 3, "disagree": 0}, "on_each_pair's_order": {"agree": 3, "disagree": 0}}, "all methods": {"on_each_member's_sign": {"agree": 2, "disagree": 1}, "on_each_pair's_order": {"agree": 3, "disagree": 0}}, "HSE06-D3(BJ) against r²SCAN+rVV10": {"on_each_member's_sign": {"agree": 3, "disagree": 0}, "on_each_pair's_order": {"agree": 3, "disagree": 0}, "mean_difference": -0.453, "mean_absolute_difference_as_percent_of_the_mean_size": 15.0, "mean_absolute_difference_in_changes_between_members_as_percent_of_their_mean_size": 2.8}, "rev-vdW-DF2 against r²SCAN+rVV10": {"on_each_member's_sign": {"agree": 3, "disagree": 0}, "on_each_pair's_order": {"agree": 3, "disagree": 0}, "mean_difference": -0.887, "mean_absolute_difference_as_percent_of_the_mean_size": 29.3, "mean_absolute_difference_in_changes_between_members_as_percent_of_their_mean_size": 11.4}, "ωB97M-V against r²SCAN+rVV10": {"on_each_member's_sign": {"agree": 3, "disagree": 0}, "on_each_pair's_order": {"agree": 3, "disagree": 0}, "mean_difference": -0.22, "mean_absolute_difference_as_percent_of_the_mean_size": 7.3, "mean_absolute_difference_in_changes_between_members_as_percent_of_their_mean_size": 4.5}, "RPBE against r²SCAN+rVV10": {"on_each_member's_sign": {"agree": 2, "disagree": 1}, "on_each_pair's_order": {"agree": 3, "disagree": 0}, "mean_difference": -2.27, "mean_absolute_difference_as_percent_of_the_mean_size": 75.2, "mean_absolute_difference_in_changes_between_members_as_percent_of_their_mean_size": 31.2}}}]}